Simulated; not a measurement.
{"film": "amorphous InGaZnO₄ (cooled at 3 K/ps)", "defect": "one added H", "method": "Plane-wave PAW DFT in VASP 6.6.1, with the potentials In_d, Ga_d_GW, Zn, O and H, at 450 eV, in a periodic amorphous cell of about 72 metal atoms, made self-consistent at the one k-point (¼, ¼, ¼). Each run begins with a rough one in PBEsol, which in a charged cell gives a BRMIX warning, as it starts from neutral atoms. Every run is a single point at a structure that r²SCAN relaxed in our DFT code, in a cell that a learned potential had quenched. A defect's structure is a minimum from a search about one site. It needn't be the lowest there, nor its charge the stable one. The cell has one defect for about 100 O, and a uniform background cancels any charge. Its O are matched to the perfect film's by the least movement, which also names any vacant site, and a distance from the defect is from the nearest of that site and its H. r²SCAN and LAK are meta-GGAs, and HSE06 is a screened hybrid. A shift is a core electron's binding energy, as XPS sees it, less its element's mean in the perfect cell. An initial-state shift has no hole, and is that of the depth of r²SCAN's 1s level, for the metals too. A shift with the hole comes from the cost in total energy of taking an electron from one atom's O 1s, In 3d, Ga 2p or Zn 2p shell and out of the cell, while the valence electrons relax, without spin, and the atoms and the other core electrons are held. That cost less the 1s level's depth is set against its mean over eight O, or two atoms of that metal, drawn at random from the perfect cell, and the difference is added to the initial-state shift. A defect's cell is aligned with the perfect one on the levels of the half of the atoms that lie furthest from the defect. The atoms described are any hydroxyl's O, the nearest metal to any H on metal and, where electrons are trapped, the nearby metal or pair of metals whose spheres gain most s electrons in r²SCAN. Beside an H, those must also match the metals that hold the electrons in our DFT code. If that leaves no O or no metal, the most changed one is added, which is that within 4 Å whose 1s level the defect moves most, up or down. In, Ga and Zn count as bonded to O within 2.65, 2.35 and 2.5 Å, and to H within 2.45, 2.2 and 2.25, and H to O within 1.3.", "film's_making": "The film is modelled by 8 cubic, periodic and stoichiometric cells of 168 atoms, with no surface and no hydrogen of their own. A learned potential cooled each from a melt, at 3 K/ps from 1,900 to 700 K, at no pressure. r²SCAN relaxed the cells to zero pressure, though a cube keeps a shear stress of about 1 GPa, and aged them: it put a vacancy (neutral, and +2) or a proton at each O, or a hydride beside each metal atom, relaxed, undid that and relaxed again, and kept any form that was over 0.04 eV lower with no O–O or metal–metal bond. A wider search can still find lower ones. A sputtered or ALD film isn't made so, and its structure may differ.", "known_errors": "An initial-state shift can have the wrong sign beside a defect: in our first 450 or so defects, r²SCAN's hole added 0.4 to 1.0 eV at a hydroxyl, and took 0.3 to 1.0 eV from a metal with trapped electrons, 0.2 ± 0.1 from a hydride's metal and 0.1 ± 0.2 from an O beside a vacancy. Beside a charged defect that was alone, with no free carriers, the shifts would be roughly 0.2 eV higher for each positive charge and lower for each negative one, which can be 100% of them, and that isn't added. The few drawn atoms leave the zero of the shifts with a hole unsure by about 0.04 eV, or 8% of a shift of 0.5 eV. In five defects' cells, a cutoff of 600 eV or four k-points moved r²SCAN's shifts by at most 0.01 eV, or 2% of their mean size. Between gases, such shifts were within about 5% of those of PySCF with all electrons, though each metal had only two or three gases. No larger cell was tried, and no second code has repeated a film.", "lab_check": "Against hydroxyls' measured O 1s shifts in eight crystalline hydroxides and oxyhydroxides, r²SCAN's were 14% (0.16 eV) off on average, mostly too small, which passes our bar of 25%. LAK's and HSE06's were 12% off. In amorphous InGaZnO₄, ZnGa₂O₄ and ZnAl₂O₄, seven separations of O 1s from a metal's line, less the same in that metal's own oxide, were 92% (0.23 eV) off in r²SCAN, which misses that bar, though the sources themselves scatter by 0.1 to 0.3 eV. The shifts of metal–metal bonds in GaSe and InSe had the right sign and were 33% too small, but are too few for a test. No shift at a vacancy or a hydride was checked.", "series": "XPS shifts: added H atoms in amorphous InGaZnO₄ (cooled at 3 K/ps)", "cell": {"name": "cell 1, site 140", "atoms_with_no_defect": "In24 Ga24 Zn24 O96", "side_Å": 12.86, "film's_density_g/cm³": 5.88}, "charge": "−1", "hydrogen_is": "H on metal", "atoms_within_4_Å_of_the_defect_or_described_below,_by_their_numbers_in_this_cell,_xyz_in_Å": "H 168: 0.00 0.00 0.00; Zn 53: -0.58 -1.05 -1.25; Ga 33: -0.57 1.29 1.09; O 158: -1.41 1.93 -0.60; O 164: 0.74 0.58 2.31; O 149: -2.19 -1.56 -0.20; O 96: 1.93 -0.22 -2.10; O 152: 2.31 -1.76 0.44; Ga 31: 2.95 -0.35 -0.58; O 118: -1.56 -0.15 -2.73; O 110: -2.22 0.94 2.06; O 99: 1.65 2.60 -0.79; Zn 69: -3.20 -0.08 0.62; Ga 37: -1.57 1.63 -2.40; Zn 68: 1.56 1.65 -2.45; O 109: -0.34 3.11 1.31; O 105: 0.19 -2.78 -1.95; Zn 60: 2.56 1.06 1.96; O 161: -1.22 -2.07 2.79; O 85: -0.06 2.52 -2.99; O 84: 3.80 1.03 0.31", "about_this_form": ["This form came from a search for H on metal, which usually isn't the lowest at this charge: in r²SCAN a hydroxyl beside a metal–metal bond is often lower.", "The film doesn't go back once this defect is undone, so its changes include a lasting rearrangement."], "atoms": [{"line": "O 1s of atom 164", "is": "the most changed O within 4 Å", "neighbours_(and_how_many_O_each_metal_has)": "Ga at 1.82 Å (4 O), Zn at 1.91 Å (4 O), Ga at 1.92 Å (4 O)", "from_the_defect_Å": 2.49, "in_the_perfect_film": "Ga at 1.85 Å (4 O), Ga at 1.88 Å (5 O), Zn at 1.94 Å (4 O)", "moved_from_there_Å": 0.26, "initial-state_shift_in_r²SCAN_eV": -0.17, "of_which_the_change_from_the_perfect_film_eV": -0.55, "shift_with_the_hole_eV": {"r²SCAN": -0.05, "LAK": -0.05, "HSE06": -0.05}}, {"line": "Zn 2p of atom 53", "is": "the nearest metal to an H on metal", "neighbours": "O at 1.99, 1.99 and 2.02 Å; H at 1.73 Å; nearest metal Ga at 3.08 Å", "from_the_defect_Å": 1.73, "in_the_perfect_film": "O at 1.96, 1.98, 1.99 and 2.00 Å; nearest metal Ga at 3.05 Å", "moved_from_there_Å": 0.25, "initial-state_shift_in_r²SCAN_eV": 0.04, "of_which_the_change_from_the_perfect_film_eV": 0.3, "shift_with_the_hole_eV": {"r²SCAN": -0.23, "LAK": -0.26, "HSE06": -0.24}}], "other_atoms_within_4_Å": {"columns": "the atom (and its neighbours), its distance from the defect in Å, its initial-state shift in r²SCAN, and the change in that from the perfect film, in eV", "rows": ["Ga 33 (4 O and 1 H, was 4 O) 1.78 -0.28 -0.25", "O 158 (In2Ga2, was InGa2Zn) 2.46 -0.53 -0.50", "O 149 (InZn3) 2.70 -0.54 -0.44", "O 96 (InGaZn, was GaZn2) 2.86 -0.15 0.15", "O 152 (InGaZn) 2.94 -0.01 0.20", "Ga 31 (4 O) 3.02 0.19 0.01", "O 118 (InGaZn) 3.15 -0.28 0.08", "O 110 (InGa2Zn) 3.17 -0.02 -0.13", "O 99 (InZn2) 3.18 -0.95 -0.03", "Zn 69 (4 O, was 5 O) 3.26 -0.17 -0.17", "Ga 37 (4 O) 3.30 -0.45 -0.15", "Zn 68 (4 O) 3.34 -0.30 0.28", "O 109 (In2Ga) 3.39 -1.05 -0.41", "O 105 (InGaZn) 3.40 0.21 0.06", "Zn 60 (4 O) 3.40 0.09 -0.14", "O 161 (In2Zn, was In2GaZn) 3.68 -0.71 -0.54", "O 85 (InGaZn2, was GaZn2) 3.91 -0.30 -0.03", "O 84 (Ga2Zn2) 3.95 0.79 0.08"]}, "initial-state_shifts_in_r²SCAN_of_the_cell's_96_O": {"mean_change_from_the_perfect_film_of_the_13_within_4_Å_eV": -0.16, "greatest_eV": {"here": 0.89, "at_the_same_sites_in_the_perfect_film": 0.87}, "number_over_+0.8_eV": {"here": 1, "at_the_same_sites_in_the_perfect_film": 1}}, "rough_addition_to_the_shifts_beside_the_defect_if_it_were_alone,_with_no_background_or_free_carriers,_as_a_point_charge_in_the_film's_calculated_static_permittivity_eV": -0.2, "mean_seconds_for_one_hole_on_16_vCPUs,_with_the_last_two_starting_from_r²SCAN's_orbitals": {"the start in PBEsol": 298, "r²SCAN": 492, "LAK": 555, "HSE06": 3125}, "run_times": ["r²SCAN ground state, with core levels and field gradients, in VASP, 2 runs (168 to 169 atoms): 471 to 858 s each on 16 vCPUs (AMD EPYC, Intel Xeon).", "single points with a core hole in r²SCAN, then LAK, then HSE06, in VASP, 2 runs (169 atoms): 3,878 to 5,064 s each on 16 vCPUs (AMD EPYC).", "LAK ground state, with core levels and field gradients, in VASP (169 atoms): 935 s on 16 vCPUs (AMD EPYC).", "HSE06 ground state, with core levels and field gradients, in VASP (169 atoms): 4,164 s on 16 vCPUs (AMD EPYC)."]}